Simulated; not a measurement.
{"formula": "FeRh2Pt6", "space_group": "P4_2/mnm", "property": "plasma frequency and Fermi velocity", "method": {"name": "r²SCAN", "program": "The DFT code and BoltzTraP2 26.3.1", "known_error": "In our tests on 28 metals, its plasma frequencies missed the measured ones by 13% in the median and were mostly too high, most of all in the magnets Fe and FeSn, at 1.7 and 2.6 times the measured."}, "notes": ["BoltzTraP2 interpolated the bands from 3456 irreducible k-points. The sums over the Fermi surface are at 300 K, without spin–orbit coupling. The plasma frequency is Drude's, unscreened. All electrons are taken to have one mean free path λ, which isn't calculated. Correlations that make electrons heavier are left out.", "These are the figures of the magnetic order that is given, and can change much with that order.", "The remaining notes are on the crystal's structure and ground state.", "r²SCAN puts the magnetic metals Cr, Fe and Co too low in energy beside many of their compounds, so one that has been made can seem unstable, most of all where that element is among its competing phases.", "r²SCAN can give a metal moments that are too large, or that the real one lacks, and can choose the wrong order."], "structure": {"cell": {"a": 8.269, "c": 3.862}, "sites": [["Fe", "2a", 0, 0, 0], ["Rh", "4f", 0.3377, 0.3377, 0], ["Pt", "4g", 0.3389, 0.6611, 0], ["Pt", "8i", 0.0011, 0.3273, 0]], "relaxed_in": "r²SCAN", "starting_structure": "a calculated one from the Alexandria database"}, "values": {"plasma_frequency_eV": 5.13, "rms_fermi_velocity_1e5_m_per_s": 4.22, "resistivity_times_mean_free_path_1e-16_ohm_m2": 8.83, "lowest_plasma_frequency_eV": 5.06, "highest_plasma_frequency_eV": 5.27, "resistivity_times_mean_free_path_along_best_axis_1e-16_ohm_m2": 8.51, "resistivity_times_mean_free_path_along_worst_axis_1e-16_ohm_m2": 9.0, "spin_polarisation_of_current_percent": 25}, "ground_state": {"method": "r²SCAN", "program": "dft", "energy_above_hull_meV_per_atom": 2, "magnetic_order": "ferromagnetic"}, "notes_on_the_results": {"notes": ["The plasma frequency is 5.06 eV in the ab plane and 5.27 along c, with a root mean square of 5.13.", "The resistivity times λ is 9.00 × 10⁻¹⁶ Ω m² in the ab plane and 8.51 along c, with a harmonic mean of 8.83.", "The mean plasma frequency is 4.05 eV for the majority spin and 3.15 eV for the minority spin, which add in squares. In these sums the two spins have 0.47 and 0.36 states per eV and atom, with root-mean-square velocities of 4.45 and 3.91 × 10⁵ m/s. With one relaxation time, the current's spin polarisation is 25%, in favour of the majority spin."]}, "run_times": {"this_property": ["r²SCAN single point with band energies, 37 runs (18 atoms, 448 k-points, spin-polarised): from 35 s (bands at 42 k-points) to 87 s (bands at 230 k-points) on 16 vCPUs, summing to 42 min.", "BoltzTraP2, band interpolation and Boltzmann transport, 5 runs (18 atoms): from 6 s (32 bands, 42 irreducible k-points) to 33 s (33 bands, 1,326 irreducible k-points) on 4 vCPUs (AMD EPYC), summing to 74 s.", "BoltzTraP2, band interpolation and Boltzmann transport (18 atoms, 33 bands, 3,456 irreducible k-points): 92 s on 32 vCPUs (AMD EPYC).", "Together these used 12 vCPU-hours."]}}